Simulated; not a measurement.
{"formula": "MnRhAs2", "space_group": "P-3m1", "property": "magnetocrystalline anisotropy and orbital moments", "method": {"name": "r²SCAN with spin–orbit coupling, in the projected form, by second variation, summed by tetrahedra", "program": "dft", "known_error": "On 20 ferromagnetic metals in our tests, given their measured structures and orders, it had the measured easy direction for 16 and the anisotropy constant within a factor of two for 10, but another order can reverse its sign. r²SCAN has no unique form for spins that can tilt. On 60 random magnets with small cells, in the DFT code but with smearing, older PAW data and coarser k-meshes, the spin–orbit part in its multicollinear form, which we trust less, differed from the projected form's by a median of 21%, and had the other sign for 6. In the projected form, second variation came within 10% of self-consistent runs for 56 of the 58 of those that had both."}, "notes": ["These values belong to the calculated collinear order, which may well not be the real one, and another order would have others.", "The anisotropy is for 0 K, and includes the dipolar energy. We haven't tested the orbital moments against measurements.", "The remaining notes are on the crystal's structure and ground state.", "r²SCAN can give a metal moments that are too large, or that the real one lacks, and can choose the wrong order."], "caution": "The crystal's structure or ground state is in some doubt; see the notes after the results.", "structure": {"cell": {"a": 3.823, "c": 5.393}, "sites": [["Mn", "1a", 0, 0, 0], ["Rh", "1b", 0, 0, 0.5], ["As", "2d", "1/3", "2/3", 0.2717]], "relaxed_in": "r²SCAN", "starting_structure": "a calculated one from the Open Quantum Materials Database"}, "values": {"anisotropy_constant_MJ_per_m3": -1.0, "anisotropy_energy_meV_per_magnetic_atom": -0.43, "easy_plane_at_right_angles_to": "c", "direction_is_clear_of_the_k_point_error": true, "field_that_turns_it_out_of_the_plane_T": 3.5, "spin_magnetisation_T": 0.72, "orbital_moments_μB": {"spins along c": {"Mn": 0.012, "Rh": 0.014, "As": 0.006}, "spins along [120]": {"Mn": 0.022, "Rh": 0.022, "As": 0.005}}}, "ground_state": {"method": "r²SCAN", "program": "dft", "energy_above_hull_meV_per_atom": 57, "magnetic_order": "ferromagnetic", "kind_of_order_is_decided_in_this_method": false}, "notes_on_the_results": {"notes": ["Spin–orbit coupling is added to the collinear state by second variation. In r²SCAN the spin moments within atomic spheres are Mn 3.95, Rh 0.29, As −0.07 μB.", "The spins lie in the plane at right angles to c. Along c they cost 0.43 meV per magnetic atom more, so K = −1.00 MJ/m³, to within about 0.03 from the k-points and how they are summed.", "In meV per magnetic atom, the energy along [120] less that along c is made of −0.382 from spin–orbit coupling in second variation with smearing, −0.015 from removing the smearing and −0.031 from the dipolar fields between the atoms (without a sample's shape). Half the change in each element's spin–orbit energy is Mn −0.204, Rh −0.130, As −0.037. That splits what two elements cause together equally between them, and would add up to the first part if second order were exact.", "Orbital moments are means over a site's atoms, projected on orthogonalised (Löwdin) atomic orbitals, in second variation, and positive where parallel to the atom's spin.", "It counts as an easy plane, so no magnetic hardness is given.", "The dipolar part is summed over the spin density of the run without spin–orbit coupling. It leaves out each atom's field on itself, taking an atom to be all the points that lie nearest to it. With touching spheres as the atoms, it would be −0.034 meV per magnetic atom, in place of −0.031.", "In its projected form, r²SCAN sees the spin density only along the direction that is being tested, so a tilt of the spins away from that direction has no exchange field.", "The finest k-mesh has 8,100 points. The directions' energies are summed on it by tetrahedra, which have no smearing but converge more slowly with the k-mesh. The density, the spin and orbital moments and the elements' shares have a Gaussian smearing of 0.1 eV. The PAW data and the cutoff, of 528 eV, are the defaults of the DFT code.", "The remaining notes are on the crystal's structure and ground state.", "The crystal's relaxation moved far from the starting structure.", "The crystal's relaxation began in space group P2_1/m with 8 atoms in the primitive cell, and ended within 0.03 Å of the higher symmetry of space group P-3m1.", "The magnetic order is undecided, since the lowest states are too close to rank with confidence."]}, "run_times": {"this_property": ["r²SCAN single point (8 atoms, 300 k-points, spin-polarised): 3.7 min on 8 vCPUs (Intel Xeon).", "NumPy and SciPy, dipolar sum over the spin density: 9 s on 8 vCPUs (Intel Xeon).", "r²SCAN single point with force-theorem magnetic anisotropy, continued from the converged state, 2 runs (8 atoms, 300 k-points, spin-polarised): 7.8 min (2,400-point k-mesh for the non-self-consistent bands) and 9.4 min (8,100-point k-mesh for the non-self-consistent bands) on 8 vCPUs (Intel Xeon).", "Together these used 2.8 vCPU-hours."]}}